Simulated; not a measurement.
{"subject": "Diffusion of one Co adatom on Ta(110) with Si in a quarter of its top layer", "series": ["Adatoms on Ta(110) with Si in a quarter of its top layer, in which the adatom changes", "Co adatoms on Ta(110), with a solute in a quarter of its top layer, in which the solute changes"], "method": {"r²SCAN+rVV10": "Plane-wave PAW in the DFT code, with a cutoff of 510 eV (the middle of a smooth one), 3 × 3 k-points centred on Γ, Gaussian smearing of 0.15 eV extrapolated to zero, and a dipole correction. Spin is collinear, with a free moment. Each site and saddle is converged to 0.03 eV/Å on DFT's own forces, and each saddle's DFT curvature along its path is negative or nearly zero, unless a doubt says otherwise. Forces had an SCF tolerance of 1e-6 eV an atom, which is looser than the default. Each energy had the default, and the program's search for lower electronic states.", "PBEsol": "Converged in the same way at its own lattice constant (-0.4%), with a cutoff of 420 eV. Its points began at r²SCAN+rVV10's, and it had no search of its own for other sites or paths.", "RPBE": "Converged in the same way at its own lattice constant (+1.4%), with a cutoff of 420 eV. r²SCAN+rVV10's points didn't give its barriers, so it had a search of its own, from those paths.", "search": "The learned potential PET-OMat-S v1.0.0, corrected to this case's 52 r²SCAN+rVV10 points, proposed the structures. From 13 unlike places it found 4 sites and traced 10 paths between sites, and 5 exchanges with one surface atom, of which DFT followed the lowest if it came within about 0.6 eV of the hops. Every energy here is DFT's, but which sites a saddle joins, and the stability of each point in other directions, rest on that corrected potential.", "left_out": "The energies have no zero-point or thermal part, and no spin–orbit coupling. The cell is neutral, and the surface has no defects but those named."}, "known_errors": ["No measurement on a strained, capped, alloyed or partly covered metal was compared. Against 87 measured barriers on flat faces, mostly of metals, r²SCAN+rVV10's median error is 26% (0.08 eV), more often too high than too low, which misses our mark of 20%. Between cases that share an adatom or a substrate and differ by over 0.1 eV, it has the right order in 169 of 186 pairs, with a mean error of 47% of the mean difference. The measurements have errors too, and those of different laboratories sometimes differ severalfold. On the 67 that all three have, the median errors are 25% in r²SCAN+rVV10, 26% in PBEsol and 19% in RPBE.", "Against 26 measured adsorption energies of metal atoms, nearly all on metals, r²SCAN+rVV10's median error is 26% (0.53 eV; always guessing the measured median gives 15%), and it binds too strongly in 21. That misses our mark of 10%.", "A harder search from other starts, begun on another potential, was made for 24 random cases of this sort. It changed none of 31 barriers by over 0.03 eV, and 2 more had a value in only one of the searches. Rearranged structures are only met by chance, and it met one over 0.1 eV below the usual search's lowest in 1 of those cases. In one its lowest site was 1.6 eV (20%) higher.", "In 15 random cases on flat metals, two more layers with a finer k-mesh and more vacuum changed barriers by a mean of 0.01 eV (2% of their mean size) and at most 0.03 eV, and adsorption energies by a mean of 0.04 eV (1% or less of their mean size) and at most 0.14 eV. In 1 case the larger cell gave no barrier. In one more the two cells' lowest sites were unlike structures, 2.8 eV apart.", "In 11 random cases on flat metals, a wider cell changed barriers by a mean of 0.01 eV (3% of their mean size) and at most 0.07 eV, and adsorption energies by a mean of 0.04 eV (1% of their mean size) and at most 0.11 eV. In one more the two cells' lowest sites were unlike structures, 1.1 eV apart."], "meanings": "An adsorption energy is from the clean slab and the free atom, and is negative where the atom binds. A barrier for hopping is the highest saddle on the lowest route that was found from the adatom's lowest site to a copy of it, less that site's energy. A structure counts as rearranged, and not as a site, if an atom of the slab has left its place, or if the adatom lies over 2 Å below where it would touch the slab from above (by covalent radii). In an exchange the adatom takes a surface atom's place, and that atom becomes the adatom. Its barrier also counts from the lowest site.", "doubts": ["Some of these results are doubtful; see the notes after them."], "energies_eV": {"barrier for hopping, in the easiest direction": {"r²SCAN+rVV10": 1.246, "PBEsol": 1.272, "RPBE": 1.115}, "barrier for exchange with a surface atom": {"r²SCAN+rVV10": 0.782, "PBEsol": 0.501, "RPBE": 0.503}, "adsorption energy": {"r²SCAN+rVV10": -4.889, "PBEsol": -5.826, "RPBE": -4.537}}, "agreement_between_methods": ["The barrier for hopping spans 0.157 eV among these 3 methods, or 13% of their mean size.", "The adsorption energy spans 1.289 eV among these 3 methods, or 25% of their mean size.", "Of the easiest hop and exchange, exchange is lower in r²SCAN+rVV10, PBEsol and RPBE.", "They agree on the sign of each energy that more than one of them gives."], "rates_per_second": {"about": "At 25, 100, 250 and 400 °C, for crossing one copy of that saddle from the site that its barrier counts from, by transition-state theory with no tunnelling or recrossing. Every method takes r²SCAN+rVV10's prefactors, which treat the adatom alone, on a held slab, as a quantum harmonic oscillator. The prefactors haven't been checked against measurements, and an error of 0.1 eV in a barrier changes a rate 49-fold at 25 °C and 5.6-fold at 400 °C.", "hopping, in the easiest direction": {"prefactor": "7.9e12, 7.8e12, 7.7e12, 7.6e12 (from vibrations of 4.7, 5.1 and 5.8 THz at the site, and 3.6 and 5.1 THz across the saddle)", "r²SCAN+rVV10": "6.9e-9, 1.2e-4, 7.6e0, 3.6e3", "PBEsol": "2.5e-9, 5.1e-5, 4.3e0, 2.3e3", "RPBE": "1.1e-6, 6.8e-3, 1.4e2, 3.4e4", "fastest_over_slowest": "4.5e2, 1.3e2, 33, 15"}, "exchange with a surface atom": {"prefactor": "7.9e12, 7.8e12, 7.7e12, 7.6e12 (assumed to be that for hopping in the easiest direction, so these rates may be tenfold off or more)", "r²SCAN+rVV10": "4.8e-1, 2.1e2, 2.2e5, 1.1e7", "PBEsol": "2.7e4, 1.3e6, 1.1e8, 1.4e9", "RPBE": "2.5e4, 1.3e6, 1.1e8, 1.3e9", "fastest_over_slowest": "5.6e4, 6.2e3, 5.1e2, 1.3e2"}}, "routes_in_r²SCAN+rVV10": {"barrier for hopping, in the easiest direction": "Routes of this height span the whole plane. On the corrected potential one of them has 3 moves, of 3.1, 0.4 and 2.5 Å, and advances by (-1.9, 5.4) Å.", "barrier for exchange with a surface atom": "On the corrected potential the Si atom that is pushed out ends 2.8 Å from where the adatom was."}, "sites_and_saddles_in_r²SCAN+rVV10": {"lowest site": {"place": "0.2 Å from a short bridge", "nearest_neighbours_A": "1 Si at 2.26, 1 Ta at 2.47, 2 Ta at 2.51", "height_over_the_clean_slab's_outermost_atom_A": 1.19, "most_displaced_atom_of_the_slab": "Ta, by 0.55 Å", "adatom's_Bader_charge_e": -0.71, "adatom's_Hirshfeld_moment_muB": 1.51, "cell's_moment_muB": 1.58, "change_in_the_work_function_eV": 0.02, "atoms_around_the_adatom_A": "Co 0.00 0.00 0.00; Si -1.03 -1.45 -1.40; Ta 1.26 1.78 -1.16; Ta 1.90 -1.07 -1.24; Ta -1.65 1.43 -1.24; Ta 0.14 0.20 -3.39; Ta 0.21 -3.97 -1.31; Ta -3.82 -1.12 -1.31"}, "saddle of the hop": {"energy_over_the_lowest_site_eV": 1.246, "place": "0.5 Å from a short bridge", "nearest_neighbours_A": "1 Ta at 2.37, 1 Ta at 2.53", "height_over_the_clean_slab's_outermost_atom_A": 1.88, "most_displaced_atom_of_the_slab": "Ta, by 0.61 Å", "adatom's_Bader_charge_e": -0.38, "adatom's_Hirshfeld_moment_muB": 1.94, "cell's_moment_muB": 1.8, "change_in_the_work_function_eV": -0.18, "adatom's_rough_share_of_the_motion_along_the_path": 0.91, "atoms_around_the_adatom_A": "Co 0.00 0.00 0.00; Ta 1.36 0.30 -1.92; Ta -1.61 -0.12 -1.96; Ta 0.07 2.79 -1.89; Ta 1.71 -2.54 -1.94; Si -1.08 -2.88 -1.97"}, "saddle of the exchange": {"energy_over_the_lowest_site_eV": 0.782, "nearest_neighbours_A": "1 Si at 2.22, 1 Ta at 2.41, 1 Ta at 2.42, 1 Ta at 2.51, 1 Ta at 2.70", "height_over_the_clean_slab's_outermost_atom_A": 0.55, "most_displaced_atom_of_the_slab": "Si, by 1.24 Å, with its neighbours 1 Co at 2.22, 1 Ta at 2.58, 1 Ta at 2.61, 1 Ta at 2.68, 1 Ta at 2.71 Å", "adatom's_Bader_charge_e": -0.96, "adatom's_Hirshfeld_moment_muB": 1.15, "cell's_moment_muB": 1.64, "change_in_the_work_function_eV": 0.12, "adatom's_rough_share_of_the_motion_along_the_path": 0.68, "atoms_around_the_adatom_A": "Co 0.00 0.00 0.00; Si -1.48 -1.62 -0.33; Ta 2.09 -1.02 -0.63; Ta -1.42 1.87 -0.58; Ta 1.54 1.92 -0.53; Ta 0.29 0.32 -2.66; Ta -2.57 0.29 -2.73; Ta 0.22 -3.71 -0.65; Ta 1.22 -2.41 -2.88; Ta -1.67 -2.45 -2.87; Ta -4.00 -1.02 -0.63; Ta -0.62 3.02 -2.85"}, "end of the exchange": {"nearest_neighbours_A": "1 Si at 2.17, 1 Ta at 2.40, 2 Ta at 2.48, 1 Ta at 2.84", "height_over_the_clean_slab's_outermost_atom_A": -0.27, "most_displaced_atom_of_the_slab": "Si, by 1.84 Å, with its neighbours 1 Co at 2.17, 1 Ta at 2.49, 2 Ta at 2.57, 1 Ta at 2.94 Å", "place": "in the place of the atom that it pushed out", "adatom's_Bader_charge_e": -1.09, "adatom's_Hirshfeld_moment_muB": 0.32, "cell's_moment_muB": 0.27, "change_in_the_work_function_eV": 0.07, "atoms_around_the_adatom_A": "Co 0.00 0.00 0.00; Si -1.08 -1.53 1.09; Ta 0.71 1.00 -2.06; Ta -1.13 2.20 0.21; Ta 2.45 -0.33 0.21; Ta -1.25 -1.77 -1.84; Ta 1.69 2.40 0.26; Ta -2.19 0.93 -2.02; Ta 1.61 -1.75 -2.02; Ta -3.22 -0.42 0.19; Ta 0.68 -3.18 0.19; Ta -0.32 3.65 -2.01; Ta 3.55 0.91 -2.01"}, "other site 1": {"energy_over_the_lowest_site_eV": 0.003, "place": "1.3 Å from a short bridge", "nearest_neighbours_A": "1 Si at 2.26, 1 Ta at 2.47, 2 Ta at 2.51", "height_over_the_clean_slab's_outermost_atom_A": 1.19, "most_displaced_atom_of_the_slab": "Si, by 0.14 Å", "adatom's_Bader_charge_e": -0.71, "adatom's_Hirshfeld_moment_muB": 1.51, "cell's_moment_muB": 1.59, "change_in_the_work_function_eV": 0.02, "atoms_around_the_adatom_A": "Co 0.00 0.00 0.00; Si 1.02 1.46 -1.40; Ta -1.26 -1.78 -1.16; Ta 1.64 -1.43 -1.25; Ta -1.90 1.07 -1.25; Ta -0.14 -0.20 -3.38; Ta 3.81 1.12 -1.31; Ta -0.22 3.97 -1.31"}, "other site 2": {"energy_over_the_lowest_site_eV": 0.434, "place": "0.3 Å from a long bridge (the lattice's own site)", "nearest_neighbours_A": "1 Si at 2.36, 1 Ta at 2.37, 1 Ta at 2.42, 1 Ta at 2.66", "height_over_the_clean_slab's_outermost_atom_A": 1.06, "most_displaced_atom_of_the_slab": "Ta, by 0.63 Å", "adatom's_Bader_charge_e": -0.68, "adatom's_Hirshfeld_moment_muB": 1.41, "cell's_moment_muB": 1.16, "change_in_the_work_function_eV": 0.07, "atoms_around_the_adatom_A": "Co 0.00 0.00 0.00; Si 1.63 -1.19 -1.23; Ta 0.49 2.01 -1.16; Ta -1.33 -1.71 -1.09; Ta -2.26 0.95 -1.02; Ta -0.28 -0.03 -3.18; Ta 3.45 1.29 -1.08"}}, "in_the_other_searches": {"RPBE": {"lowest site": {"place": "1.3 Å from a short bridge", "nearest_neighbours_A": "1 Si at 2.28, 1 Ta at 2.48, 2 Ta at 2.52", "size_of_the_adatom's_moment_muB": 1.04}, "saddle of the easiest hop": {"place": "0.4 Å from a short bridge", "nearest_neighbours_A": "1 Ta at 2.33, 1 Ta at 2.40", "size_of_the_adatom's_moment_muB": 1.1}}}, "clean_surface": {"work_function_eV": {"r²SCAN+rVV10": 4.42, "PBEsol": 4.38, "RPBE": 4.15}, "top_layer's_d_band_centre_from_the_Fermi_level_eV": {"r²SCAN+rVV10": {"Ta": 1.08}}}, "free_atom": {"moment_muB": {"r²SCAN+rVV10": 3.0, "PBEsol": 3.0, "RPBE": 3.0}}, "notes_on_the_results": {"doubts": ["The search met a structure in which the atom has gone beneath the surface, or displaced or reacted with its atoms, and which is 0.08 eV lower in RPBE. So any barriers are those of a metastable adatom, and the barrier to that structure, which wasn't calculated, may be lower.", "The separate search in RPBE gave a lower barrier for exchange with a surface atom. Its saddle isn't quite r²SCAN+rVV10's, so the difference may be a missed path's, and not the functional's.", "At the lowest site an atom far from the adatom has moved by 0.4 Å, so its energy probably depends on the cell's size.", "At the saddle of the hop an atom far from the adatom has moved by 0.5 Å, so its energy probably depends on the cell's size."]}, "run_times": ["r²SCAN+rVV10 relaxation of a bulk metal in the DFT code (1 atoms): 12 s on 8 vCPUs (AMD EPYC).", "r²SCAN+rVV10 relaxation of a clean slab (64 atoms): 1,054 s on 16 vCPUs (AMD EPYC).", "search for sites and paths on the learned potential PET-OMat-S v1.0.0 (65 atoms): 347 s on 8 vCPUs (Intel Xeon).", "r²SCAN+rVV10 single points that steer the search in the DFT code, 11 runs (65 atoms): 629 to 3,693 s each on 16 vCPUs (AMD EPYC, Intel Xeon, Intel Xeon 6975P-C).", "search for sites and paths on the learned potential PET-OMat-S v1.0.0, corrected to the DFT points so far, 7 runs (65 atoms): 153 to 423 s each on 16 vCPUs (AMD EPYC, Intel Xeon).", "r²SCAN+rVV10 points that settle a minimum, and its search for lower states, in the DFT code, 3 runs (65 atoms): 1,814 to 3,325 s each on 16 vCPUs (AMD EPYC, Intel Xeon).", "r²SCAN+rVV10 points that settle a minimum, and its search for lower states, in the DFT code (65 atoms): 118 s on one H100.", "r²SCAN+rVV10 points that settle a saddle, and its search for lower states, in the DFT code, 4 runs (65 atoms): 128 to 138 s each on one H100.", "search for sites and paths on the learned potential PET-OMat-S v1.0.0, corrected to the DFT points so far, 3 runs (65 atoms): 277 to 993 s each on 8 vCPUs (AMD EPYC, Intel Xeon).", "r²SCAN+rVV10 single point of a clean slab, with the search for lower states, in the DFT code (64 atoms): 1,956 s on 16 vCPUs (Intel Xeon 6975P-C).", "r²SCAN+rVV10 states of a free atom in the DFT code (1 atoms): 152 s on 8 vCPUs (AMD EPYC).", "r²SCAN+rVV10 single points for the adatom's vibrations in the DFT code (65 atoms): 7,002 s on 16 vCPUs (Intel Xeon).", "r²SCAN+rVV10 single points for the adatom's vibrations in the DFT code (65 atoms): 90 s on one H100.", "PBEsol relaxation of a bulk metal in the DFT code (1 atoms): 8 s on 8 vCPUs (AMD EPYC).", "PBEsol relaxation of a clean slab, 2 runs (64 atoms): 118 to 597 s each on 16 vCPUs (AMD EPYC).", "PBEsol single point of a clean slab, with the search for lower states, in the DFT code (64 atoms): 485 s on 16 vCPUs (AMD EPYC).", "PBEsol states of a free atom in the DFT code (1 atoms): 26 s on 8 vCPUs (AMD EPYC).", "PBEsol points that settle a minimum, and its search for lower states, in the DFT code, 2 runs (65 atoms): 438 to 1,182 s each on 16 vCPUs (AMD EPYC, Intel Xeon).", "PBEsol points that settle a saddle, and its search for lower states, in the DFT code, 2 runs (65 atoms): 59 to 74 s each on one H100.", "RPBE relaxation of a bulk metal in the DFT code (1 atoms): 9 s on 8 vCPUs (AMD EPYC).", "RPBE relaxation of a clean slab, 2 runs (64 atoms): 122 to 729 s each on 16 vCPUs (AMD EPYC).", "RPBE single point of a clean slab, with the search for lower states, in the DFT code (64 atoms): 604 s on 16 vCPUs (AMD EPYC).", "RPBE states of a free atom in the DFT code (1 atoms): 30 s on 8 vCPUs (AMD EPYC).", "RPBE points that settle a minimum, and its search for lower states, in the DFT code, 2 runs (65 atoms): 690 to 959 s each on 16 vCPUs (Intel Xeon).", "RPBE points that settle a saddle, and its search for lower states, in the DFT code, 4 runs (65 atoms): 55 to 120 s each on one H100.", "RPBE single points that steer the search in the DFT code, 9 runs (65 atoms): 18 to 25 s each on one H100.", "RPBE points that settle a minimum, and its search for lower states, in the DFT code, 2 runs (65 atoms): 48 to 53 s each on one H100."]}